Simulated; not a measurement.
{"fragment": "CH3CH(CH3)CH3", "formula": "C4H10", "face": "CsCl-type RuSi(110)", "about": "Part of a network of reactions for the thermal atomic layer deposition of RuSi on itself. The slab was cut from the crystal at rev-vdW-DF2's lattice (a = 2.931 Å), and is 6.3 Å thick, with its lowest 50% of atoms held and Ru and Si outermost. In rev-vdW-DF2 it had the lowest surface energy of 8 endings of 5 low-index faces that aren't polar, each in its smallest cell, at chemical potentials midway between those of the film's equilibria with its two neighbouring solids. In rev-vdW-DF2's tests of this slab with Cl, CO and an adatom, a finer k-mesh than the energies' moved an energy of adsorption by up to 0.03 eV (1.5%), a wider cell (where the site was the same) by 0.02 eV (1.1%), and more held layers by 0.04 eV (2.2%), where the percentages are of those energies' mean size. The film is taken to be this form of the crystal, though it may grow in another, or be amorphous.", "method": "Plane-wave PAW DFT. rev-vdW-DF2 made the structures and vibrations, from starts that learned potentials proposed, and r²SCAN+rVV10, optB88-vdW and RPBE are single points on those structures. optB88-vdW is close kin to rev-vdW-DF2, so their agreement shows little, and RPBE has no dispersion, so it binds large fragments too weakly. A star marks what is adsorbed. Each fragment is alone in its cell on a clean face, where a film that grows is crowded and rough. Energies are electronic, with no zero-point energy unless they say so. The slab is Ru32Si32, with its lowest 32 atoms held, in a cell of 0.97 nm² by 25 Å, with a dipole correction. Its k-mesh is 2×2 shifted for structures and 3×3 for energies, which are extrapolated from a Gaussian smearing of 0.2 eV. Each energy had a search for lower electronic states. rev-vdW-DF2's also tested for a magnet, and the other methods have spin only where it found one. Free molecules and solids were relaxed in rev-vdW-DF2 too, in cells and meshes of their own, and each method has one cutoff for them and the slab. Atoms count as bonded within 1.22 times the sum of their covalent radii plus 0.1 Å, and hollows of different stacking aren't told apart. Wavenumbers are with the slab held still, so by the reduced mass the stretch of a bond to one of its atoms is too low, by up to about half where that atom is much the lighter.", "search": "The learned potential PET-MAD relaxed 112 starts, which were made by docking it at random sites. It then tried 64 changes to the lowest. Another learned potential relaxed 144 more starts. DFT relaxed 4 of the proposed structures.", "known_errors": ["Against 9 binding energies of H, O and small molecules on Ru, Rh and Ir, derived from measurements, the mean absolute error was 0.33 eV (29% of the mean size) in rev-vdW-DF2, 0.49 (43%) in r²SCAN+rVV10, 0.33 (29%) in optB88-vdW and 0.29 (25%) in RPBE. In rev-vdW-DF2, all of them were too strong. RPBE's error is mostly that of NH₃ and two alkanes, which it binds too weakly or not at all. In rev-vdW-DF2, 7 differences between them of over 0.2 eV (0.61 on average) were 25% off, and 100% had the right sign. So rev-vdW-DF2 missed our pass mark (0.2 eV and 25%, with differences under 50% off and 85% right in sign). Trends between faces are barely tested. No measured case had a halogen, a precursor or a large ligand, or was on Mo or a compound.", "A random 75 early fragments were searched again, about three times as hard and from another seed. In rev-vdW-DF2 that found a state over 0.1 eV lower (3% of a mean formation energy) in 6 of them, by at most 0.8 eV. The larger ones among them had had about 50 to 65 starts on PET-MAD, where later ones have 112."], "adsorption_energy_eV": {"reaction": "CH3CH(CH3)CH3(g) → CH3CH(CH3)CH3*", "rev-vdW-DF2": -0.5, "r²SCAN+rVV10": -0.57, "optB88-vdW": -0.57, "RPBE": 0.24, "range": "0.81 eV, 172% of their mean size (0.07 eV without RPBE)", "signs": "differ, but only by RPBE's"}, "formation_energy_eV": {"reaction": "4 CH4(g) → CH3CH(CH3)CH3* + 3 H2(g)", "rev-vdW-DF2": 1.4, "r²SCAN+rVV10": 1.59, "optB88-vdW": 1.33, "RPBE": 2.61, "range": "1.28 eV, 74% of their mean size (0.26 eV without RPBE)", "signs": "agree"}, "desorption": {"about": "Whole, by detailed balance with an ideal gas, assuming that every collision sticks with no barrier, on 15 sites a nm². It may react sooner. The adsorbate's atoms vibrate harmonically on a rigid slab, with imaginary modes and those under 50 cm⁻¹ raised to that, which understates the entropy of what is loosely bound.", "°C": [200, 300, 400], "rev-vdW-DF2_zero_point_change_on_adsorbing_eV": -0.02, "free_energy_of_adsorption_at_10_Pa_eV": {"rev-vdW-DF2": [0.62, 0.84, 1.07], "r²SCAN+rVV10": [0.55, 0.77, 1.0], "optB88-vdW": [0.54, 0.77, 0.99]}, "log10_rate_constant_per_s": {"rev-vdW-DF2": [10.6, 11.4, 11.9], "r²SCAN+rVV10": [9.9, 10.8, 11.4], "optB88-vdW": [9.8, 10.7, 11.4], "range": [0.8, 0.7, 0.5]}, "unbound_at_this_structure_or_too_weakly_bound_for_a_rate_in": ["RPBE"]}, "in_rev-vdW-DF2": {"bonded": "no bond to the slab", "bonds_to_the_slab_Å": "none, and the nearest contact is 2.10 Å", "own_bonds_Å": {"C1–C5": 1.52, "C5–H6": 1.14, "C5–C7": 1.52, "C5–C11": 1.52}, "bader_charge_e": -0.01, "bader_charges_e": {"C1": 0.02, "C5": 0.07, "C7": 0.02, "C11": 0.02}, "work_function_eV": {"clean": 5.14, "with_it": 4.7}, "largest_move_of_a_slab_atom_Å": 0.04, "wavenumbers_cm-1": "38 38 48 90 107 117 227 263 267 361 363 442 786 879 880 929 954 956 1127 1131 1160 1243 1245 1347 1347 1375 1418 1425 1425 1444 1446 1455 2450 2918 2920 2925 2983 2983 2987 2989 2990 2993", "structure_Å": "C1 0.00 0.00 3.57; H2 0.05 -0.04 4.67; H3 0.96 0.40 3.21; H4 -0.10 -1.03 3.20; C5 -1.17 0.87 3.13; H6 -1.17 0.87 1.99; C7 -1.00 2.32 3.56; H8 -0.97 2.39 4.66; H9 -1.84 2.95 3.21; H10 -0.06 2.75 3.17; C11 -2.51 0.29 3.56; H12 -3.35 0.91 3.19; H13 -2.58 0.25 4.66; H14 -2.65 -0.73 3.17"}, "run_times": ["a search for a fragment's poses with the learned potential PET-MAD (78 atoms): 411 s on 16 vCPUs (AMD EPYC).", "relaxations with a learned potential, and not DFT (78 atoms): 19 s on one shared H100.", "rev-vdW-DF2 relaxation of a slab, 5 runs (64 to 78 atoms): 22 to 183 s each on 16 vCPUs (AMD EPYC).", "rev-vdW-DF2 single point on a slab, with a search for lower electronic states, 3 runs (64 to 78 atoms): 13 to 171 s each on 16 vCPUs (AMD EPYC).", "r²SCAN+rVV10 single point on a slab, with a search for lower electronic states, 2 runs (64 to 78 atoms): 79 to 218 s each on 16 vCPUs (AMD EPYC, Intel Xeon).", "optB88-vdW single point on a slab, with a search for lower electronic states, 2 runs (64 to 78 atoms): 22 to 43 s each on 16 vCPUs (AMD EPYC).", "RPBE single point on a slab, with a search for lower electronic states, 2 runs (64 to 78 atoms): 19 to 28 s each on 16 vCPUs (AMD EPYC).", "rev-vdW-DF2 force constants of an adsorbate by finite differences in the DFT code, 3 runs (78 atoms): 335 to 1,019 s each on 16 vCPUs (AMD EPYC, Intel Xeon)."]}